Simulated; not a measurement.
{"formula": "Sr3OsN3", "space_group": "P6_3/m", "property": "orbital make-up of the electronic states", "method": {"name": "r²SCAN, with Löwdin's projections of the states", "program": "our DFT code", "known_error": "In our tests on 61 crystals, our DFT code and VASP agreed within 0.05 eV on a centre and 1 point on a share nine times in ten, but another choice of orbitals often changes a share by 10 to 60% of itself, and typically moves a centre by 0.1 eV, or by 0.3 for an early metal's d and 0.7 for a metal's p."}, "notes": ["Our DFT code projects the states on free atoms' orbitals, made orthogonal by Löwdin's method, and our own script averages over energy, so counts and shares are approximate.", "A shell's centre is the mean energy of the middle 80% of its filled states, over all its element's atoms, and its marks are the means around their 10% and 90% points. Its count includes its share of the bonds, so a formally empty shell has one too.", "What a shell has below the lowest energy that is counted, as in the 2s bands of N, O and F, is left out, so its count can be short.", "Energies are from the valence-band top, and states are counted down to −12 eV. A shell may have gaps between its marks, so its centre is a mean and needn't be a level. Weight in a distant band can pull a mark far out, and the centre too.", "The shares of the highest filled and the lowest empty state are means over any states that are degenerate with them. Those within 0.3 eV can differ, since a flatter band nearby can outweigh that state.", "The rest of the states lies in shells that aren't named, such as most elements' outer s, or in no orbital, as between the atoms. Most metals' empty p shells aren't projected on, so their neighbours' counts and shares take in part of that weight.", "The empty d shell of Sr is projected on for the shares, and not for the counts.", "The d shell of Sr is wide enough to take in part of the neighbours' states, so its weight in the filled states can be too high.", "These states are calculated without spin–orbit coupling, which would split Os 5d.", "The remaining notes are on the crystal's structure and ground state.", "The magnetic orders were compared without spin–orbit coupling, which is strong on Os, and can change which is lowest.", "r²SCAN can choose the wrong magnetic order, or give one to a crystal that really has none."], "caution": "The crystal's structure or ground state is in some doubt; see the notes after the results.", "structure": {"cell": {"a": 7.769, "c": 5.315}, "sites": [["Sr", "6h", 0.3569, 0.0966, 0.25], ["Os", "2c", "1/3", "2/3", 0.25], ["N", "6h", 0.1072, 0.6897, 0.25]], "relaxed_in": "r²SCAN", "starting_structure": "a calculated one from the Materials Project"}, "values": {"filled_shells": {"Os 5d": {"electrons_per_atom": 6.0, "centre_eV": -4.62, "lower_mark_eV": -6.3, "upper_mark_eV": -1.1}, "N 2p": {"electrons_per_atom": 4.4, "centre_eV": -4.22, "lower_mark_eV": -6.1, "upper_mark_eV": -2.3}}, "shares_within_0.3_eV_of_the_valence_band_top_percent": {"Sr 4d": 61, "N 2p": 10, "Os 5d": 10, "the rest": 19}, "shares_within_0.3_eV_of_the_conduction_band_bottom_percent": {"Sr 4d": 38, "Os 5d": 31, "N 2p": 22, "the rest": 9}, "shares_of_the_highest_filled_state_percent": {"Sr 4d": 62, "N 2p": 14, "the rest": 24}, "shares_of_the_lowest_empty_state_percent": {"Sr 4d": 65, "Os 5d": 8, "N 2p": 7, "the rest": 20}}, "ground_state": {"method": "r²SCAN", "program": "our DFT code", "energy_above_hull_meV_per_atom": 0, "magnetic_order": "antiferromagnetic"}, "notes_on_the_results": {"notes": ["The remaining notes are on the crystal's structure and ground state.", "Calculated moments can open a gap as narrow as this crystal's in one that is really a metal, as r²SCAN's do in TaSe₂, though a real gap may also be wider."]}, "run_times": {"this_property": ["Our DFT code, r²SCAN single point with density of states, 2 runs (14 atoms, 150 k-points, 891-point k-mesh for the density of states, spin-polarised): 41 to 43 s each on 16 vCPUs (AMD EPYC).", "Of these, the runs added for the analysis of the shells (methods run: r²SCAN) used 11 vCPU-minutes.", "Of these, the runs added for the analysis of the band edges (methods run: r²SCAN) used 11 vCPU-minutes.", "A calculation may also rest on runs that weren't added for it."]}}